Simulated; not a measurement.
{"formula": "ZnO", "space_group": "P6_3mc", "property": "effective masses", "method": {"name": "r²SCAN without spin–orbit coupling or phonons, as the bare bands' conductivity masses, averaged over each edge's carriers at 300 K", "program": "The DFT code and BoltzTraP2 26.3.1"}, "notes": ["A carrier's mass is the harmonic mean over directions.", "The distance to the next band is the least at one k-point, among the states within 0.1 eV of the edge.", "The remaining notes are on the crystal's structure and ground state.", "A crystal with this formula and space group has been made, but this one began from another, predicted structure, and needn't have the same arrangement of atoms.", "The gap of an oxide of Zn, Cd, In or tetravalent Sn in r²SCAN is often half the real one."], "caution": "Some of these results are doubtful; see the notes after them.", "structure": {"cell": {"a": 3.224, "c": 15.732}, "sites": [["Zn", "2a", 0, 0, 0], ["Zn", "2b", "1/3", "2/3", 0.1665], ["Zn", "2b", "1/3", "2/3", 0.8333], ["O", "2a", 0, 0, 0.1252], ["O", "2b", "1/3", "2/3", 0.292], ["O", "2b", "1/3", "2/3", 0.9588]], "relaxed_in": "r²SCAN", "starting_structure": "a calculated one from the Open Quantum Materials Database"}, "values": {"electron_mass_mₑ": 0.2, "electron_masses_by_direction_mₑ": {"in the ab plane": 0.2, "along c": 0.2}, "electron_density_of_states_mass_mₑ": 0.19, "effective_density_of_conduction_states_at_300_K_per_cm3": 2.1e+18, "conduction_bottom_at": "Γ", "distance_to_the_next_conduction_band_eV": 1.12, "hole_mass_mₑ": 2.1, "hole_masses_by_direction_mₑ": {"in the ab plane": 1.9, "along c": 2.5}, "hole_density_of_states_mass_mₑ": 3.3, "effective_density_of_valence_states_at_300_K_per_cm3": 1.5e+20, "valence_top_at": "Γ", "distance_to_the_next_valence_band_eV": 0.0}, "measured": ["Measured on ZnO (wurtzite, P63mc): electron mass 0.27 m_e.", "Measured on ZnO (wurtzite, P63mc): electron mass 0.247 m_e (in the basal plane, bare band mass at conduction band minimum, method of four coefficients).", "Measured on ZnO (wurtzite, P63mc): electron mass 0.28 m_e (along c, 300 K).", "Measured on ZnO (phase not stated): electron mass 0.24 m_e (single crystal, bare mass, magnetic field perpendicular to c, cyclotron resonance).", "Measured on ZnO (wurtzite, P63mc): electron mass 0.24 m_e.", "Measured on ZnO (wurtzite, P63mc): hole mass 0.59 m_e (single value).", "Measured on ZnO (wurtzite, P63mc): hole mass 0.59 m_e (in the basal plane, A valence band).", "Measured on ZnO (wurtzite, P63mc): hole mass 0.59 m_e (along c, B valence band).", "Measured on ZnO (phase not stated): hole mass 0.59 m_e (along c, 1.6 K, magnetoreflection).", "Measured on ZnO (wurtzite, P63mc): hole mass 0.59 m_e (in the basal plane, B valence band).", "Measured on ZnO (wurtzite, P63mc): hole mass 0.59 m_e (along c, A valence band)."], "ground_state": {"method": "r²SCAN", "program": "dft", "energy_above_hull_meV_per_atom": 6, "magnetic_order": "none"}, "notes_on_the_results": {"notes": ["Two bands meet at the valence top.", "The gap of these bands, 1.16 eV, is well under HSE06's with spin–orbit coupling, 2.42, so a light band's mass is probably too light.", "The remaining notes are on the crystal's structure and ground state.", "The crystal lies 6 meV per atom above another structure of this formula, a measured one (COD 2300450) in space group P6_3mc too but with its atoms arranged differently."], "on_the_method": {"known_error": "These bands' gap is far from HSE06's, which our tests don't cover, and a light band's mass can then be off by a factor of two or more."}}, "run_times": {"this_property": ["r²SCAN single point with band energies, 4 runs (12 atoms, 98 k-points): from 11 s (bands at 43 k-points) to 17 s (bands at 105 k-points) on 4 vCPUs (Intel Xeon), summing to 52 s.", "r²SCAN single point with band energies, 2 runs (12 atoms, 98 k-points, bands at 320 k-points): 9 to 13 s each on 16 vCPUs (AMD EPYC).", "BoltzTraP2, band interpolation and Boltzmann transport (12 atoms, 10 bands, 230 irreducible k-points): 36 s on 4 vCPUs (AMD EPYC).", "Together these used 12 vCPU-minutes."]}}